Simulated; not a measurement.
{"material": "P4/mcc TaTe₄(110) on P4/mbm Ta₃B₂(100)", "family": "joints between two conductors", "design": {"substrate": "Ta3B2", "film": "TaTe4", "fit": 1}, "method": "One abrupt interface between two stoichiometric slabs in vacuum, at 0 K, with the film strained to the substrate. Indices are on the axes of each space group's standard setting. Each crystal was relaxed beforehand in r²SCAN+rVV10 in VASP. The learned potential PET-MAD ranked its faces and endings, and with D3 chose the arrangement, and but for magnetic metals and some other magnets set the film's thinning and inner displacements and each slab's far face, which DFT holds as they are. r²SCAN+rVV10 in our DFT code (PAW, 480 eV, dipole correction) relaxed up to 6 Å on each side of the interface, and the same atoms of each slab alone, for up to three pairs of endings. The values are those of the pair with the highest work of separation less the cost of its two cuts, which is the potential's less what the bare slabs gain in DFT.", "check_against_measurements": {"summary": "The works were compared with published values for 30 pairs. The 6 pairs of solid elements, whose values rest on estimated surface energies, were 0.27 J/m² off (root mean square), but the 24 of a metal on a carbide, nitride or boride, mostly measured as liquid drops and then raised by 28% (the median by which the solid metals' calculated surface energies exceed their liquids' measured surface tensions), were 1.3 J/m² too high on average, and their differences hardly beat predicting none (1.15 against 1.26 J/m²). The work functions of 41 faces, nearly all of elements, were 0.31 eV off, and 0.11 eV too low on average. Works between other compounds, and the distance, are unchecked. About a fifth of the library was added after this comparison: most of its magnets, ordered alloys and semimetals, every crystal of over 24 atoms, and those with Pr, Nd or a noble gas.", "properties": {"work of separation": {"bar": "missed, with an error in a change of 1.18 J/m², against a bar of 0.45 and 1.44 for predicting no change", "least_change_taken_as_resolved": "1.45 J/m²"}, "contact potential": {"bar": "missed, with an error in a change of 0.41 eV, against a bar of 0.30 and 0.82 for predicting no change", "least_change_taken_as_resolved": "0.45 eV"}}}, "warnings": ["Nothing tests how far the two crystals would react in time, or whether this interface could be grown. Other faces, endings or oxygen contents can give very different values."], "caution": "Some of these results are doubtful; see the notes after them.", "substrate": {"formula": "Ta3B2", "space_group": "P4/mbm", "lattice_lengths_A": [6.169, 6.169, 3.28], "face": "(100)", "cells_in_the_ending": 1, "outer_planes_before_relaxing": "Ta, B at 0.7 Å, Ta at 1.1 Å, Ta at 2.0 Å", "on_the_relaxed_bare_face": "each element's outermost atom lies at a depth of 0.0 Å for Ta and 0.8 Å for B", "bare_work_function_eV": 3.6}, "film": {"formula": "TaTe4", "space_group": "P4/mcc", "lattice_lengths_A": [6.552, 6.552, 6.866], "face": "(110)", "cells_in_the_ending": 1, "outer_planes_before_relaxing": "Te₂, Te₂ at 1.3 Å, Ta₂ at 2.2 Å", "on_the_relaxed_bare_face": "each element's outermost atom lies at a depth of 0.0 Å for Te and 2.2 Å for Ta", "note": "The lattice lengths are the unstrained crystal's, and the bare levels the strained film's.", "bare_work_function_eV": 4.02}, "fit": "2 cells of TaTe₄(110) on 6 of Ta₃B₂(100), with [001] along [001], in 121.4 Å² and 180 atoms; the film is strained by −0.1% and −4.5% in the plane and +0.1% along its normal", "values": {"work_of_separation_J_per_m2": 2.56, "shortest_distance_across_A": 2.39, "contact_potential_eV": 0.42}, "standard_errors": {"work_of_separation_J_per_m2": 0.17, "contact_potential_eV": 0.32, "shortest_distance_across_A": 0.1}, "definitions": {"work_of_separation_J_per_m2": "The energy to part the interface into two relaxed slabs, with the film still strained.", "shortest_distance_across_A": "The shortest distance between an atom of the substrate and one of the film.", "contact_potential_eV": "The film's work function less the substrate's, on the bare faces that join.", "standard_errors": "Rough allowances for tied endings, a field in a slab, charge in r²SCAN's bands or a semimetal's gap on the k-mesh. They aren't statistical, and leave out the method's own error."}, "search": ["the learned potential PET-MAD, with D3's dispersion, relaxed 30 placings of 3 pairs of endings, and has a work of separation of 2.57 J/m² for this one", "Ta₃B₂ ends, before relaxing and in one cell of its face, in Ta, B at 0.7 Å, Ta at 1.1 Å, Ta at 2.0 Å", "TaTe₄ ends, before relaxing and in one cell of its face, in Te₂, Te₂ at 1.3 Å, Ta₂ at 2.2 Å"], "other_endings": ["in the same DFT with Ta₃B₂ ending in Ta, B at 0.4 Å, Ta at 1.1 Å, B at 1.8 Å, which ranks 0.07 J/m² behind: contact potential −0.23 eV and work of separation 2.22 J/m², with a bare work function of 4.24 eV for Ta₃B₂ and Te–B nearest across (its joined cell's furthest atom, of Te, moved 3.28 Å; less sure, for a rearranged joined cell and the start of a reaction or of mixing)", "in the same DFT with Ta₃B₂ ending in B, Ta at 0.4 Å, Ta at 1.3 Å, B at 1.7 Å, which ranks 0.44 J/m² behind: contact potential −0.61 eV and work of separation 2.13 J/m², with a bare work function of 4.62 eV for Ta₃B₂ and Te–B nearest across (its joined cell's furthest atom, of Te, moved 2.90 Å; less sure, for a rearranged joined cell and the start of a reaction or of mixing)", "another pair of endings ties with the first, in this ranking or in the potential's alone, so its values could have come first"], "bonding": "shortest distance across 2.39 Å (Te–B, the film's atom first); contacts within 1.17 times their covalent radii and 0.7 Å of both atoms' shortest: Te–B 1.6 per nm² at 2.39 Å, Te–Ta 17.3 per nm² at 2.72–3.04 Å, Ta–Ta 1.6 per nm² at 3.46 Å", "structure": {"cell_A": [[6.56, 0.0, 0.0], [0.0, 18.507, 0.0], [0.0, 0.0, 40.32]], "symbols": "B Ta Ta B Ta B Ta Ta B Ta B Ta Ta B Ta B Ta Ta B Ta B Ta Ta B Ta B Ta Ta B Ta B Ta Ta B Ta B Ta Ta B Ta B Ta Ta B Ta B Ta Ta B Ta B Ta Ta B Ta B Ta Ta B Ta B Ta Ta B Ta B Ta Ta B Ta B Ta Ta B Ta B Ta Ta B Ta B Ta Ta B Ta B Ta Ta B Ta B Ta Ta B Ta B Ta Ta B Ta B Ta Ta B Ta B Ta Ta B Ta B Ta Ta B Ta B Ta Ta B Ta Te Te Te Te Ta Ta Te Te Te Te Te Te Te Te Ta Ta Te Te Te Te Te Te Te Te Ta Ta Te Te Te Te Te Te Te Te Ta Ta Te Te Te Te Te Te Te Te Ta Ta Te Te Te Te Te Te Te Te Ta Ta Te Te Te Te", "substrate_atoms": 120, "positions_from_the_learned_potential_A": [[6.56, 2.49, 7.07], [1.64, 4.1, 7.27], [1.64, 1.07, 8.03], [6.56, 5.46, 8.54], [6.56, 3.09, 9.24], [6.56, 0.67, 9.81], [1.64, 5.09, 10.3], [1.64, 1.97, 11.17], [6.56, 3.76, 11.62], [0.0, 0.0, 12.27], [0.0, 2.41, 12.94], [1.64, 4.18, 13.36], [1.64, 1.08, 14.28], [0.0, 5.5, 14.67], [0.01, 3.08, 15.33], [0.0, 0.71, 16.12], [1.64, 5.11, 16.43], [1.64, 2.07, 17.36], [0.0, 3.88, 17.5], [6.5, 18.4, 18.68], [6.56, 8.66, 7.07], [1.64, 10.27, 7.27], [1.64, 7.24, 8.03], [6.56, 11.63, 8.54], [6.56, 9.26, 9.24], [6.56, 6.84, 9.81], [1.64, 11.26, 10.3], [1.64, 8.14, 11.17], [6.56, 9.93, 11.62], [0.0, 6.17, 12.27], [0.0, 8.58, 12.94], [1.64, 10.35, 13.35], [1.64, 7.26, 14.25], [0.01, 11.67, 14.66], [6.55, 9.23, 15.31], [6.56, 6.86, 16.04], [1.64, 11.26, 16.42], [1.64, 8.18, 17.24], [0.01, 10.01, 17.47], [6.53, 6.07, 18.52], [6.56, 14.82, 7.07], [1.64, 16.44, 7.27], [1.64, 13.41, 8.03], [6.56, 17.8, 8.54], [6.56, 15.43, 9.24], [6.56, 13.01, 9.81], [1.64, 17.43, 10.3], [1.64, 14.31, 11.17], [6.56, 16.1, 11.62], [0.0, 12.34, 12.27], [0.0, 14.75, 12.94], [1.64, 16.52, 13.38], [1.64, 13.43, 14.27], [6.56, 17.84, 14.72], [0.0, 15.4, 15.39], [6.55, 13.01, 16.07], [1.64, 17.45, 16.48], [1.64, 14.23, 17.33], [6.53, 16.13, 17.59], [6.47, 12.1, 18.54], [3.28, 2.49, 7.07], [4.92, 4.1, 7.27], [4.92, 1.07, 8.03], [3.28, 5.46, 8.54], [3.28, 3.09, 9.24], [3.28, 0.67, 9.81], [4.92, 5.09, 10.3], [4.92, 1.97, 11.17], [3.28, 3.76, 11.62], [3.28, 0.0, 12.27], [3.28, 2.41, 12.94], [4.92, 4.18, 13.36], [4.92, 1.08, 14.29], [3.28, 5.5, 14.67], [3.27, 3.08, 15.33], [3.28, 0.71, 16.12], [4.92, 5.11, 16.41], [4.92, 2.06, 17.28], [3.28, 3.88, 17.5], [3.34, 18.4, 18.68], [3.28, 8.66, 7.07], [4.92, 10.27, 7.27], [4.92, 7.24, 8.03], [3.28, 11.63, 8.54], [3.28, 9.26, 9.24], [3.28, 6.84, 9.81], [4.92, 11.26, 10.3], [4.92, 8.14, 11.17], [3.28, 9.93, 11.62], [3.28, 6.17, 12.27], [3.28, 8.58, 12.94], [4.92, 10.35, 13.35], [4.92, 7.25, 14.24], [3.27, 11.67, 14.66], [3.29, 9.23, 15.31], [3.28, 6.86, 16.04], [4.92, 11.26, 16.36], [4.92, 8.14, 17.29], [3.28, 10.01, 17.47], [3.31, 6.07, 18.52], [3.28, 14.82, 7.07], [4.92, 16.44, 7.27], [4.92, 13.41, 8.03], [3.28, 17.8, 8.54], [3.28, 15.43, 9.24], [3.28, 13.01, 9.81], [4.92, 17.43, 10.3], [4.92, 14.31, 11.17], [3.28, 16.1, 11.62], [3.28, 12.34, 12.27], [3.28, 14.75, 12.94], [4.92, 16.51, 13.39], [4.92, 13.43, 14.26], [3.28, 17.84, 14.72], [3.28, 15.4, 15.39], [3.3, 13.01, 16.07], [4.92, 17.44, 16.51], [4.92, 14.27, 17.37], [3.31, 16.13, 17.59], [3.37, 12.1, 18.54], [1.64, 1.11, 33.25], [4.92, 9.22, 33.24], [1.64, 7.79, 32.26], [4.92, 2.55, 32.26], [0.0, 9.79, 31.0], [3.28, 9.79, 31.0], [1.64, 2.8, 30.3], [4.92, 7.53, 30.3], [1.64, 8.94, 28.81], [4.92, 1.39, 28.81], [1.64, 6.06, 28.78], [4.92, 4.27, 28.77], [1.64, 2.95, 27.4], [4.92, 7.38, 27.41], [6.56, 5.16, 26.55], [3.28, 5.17, 26.55], [1.64, 7.38, 25.7], [4.92, 2.95, 25.7], [1.64, 4.28, 24.34], [4.92, 6.07, 24.4], [1.64, 1.39, 24.05], [4.92, 9.01, 23.9], [1.64, 7.53, 22.84], [4.92, 2.87, 22.87], [0.18, 9.87, 21.94], [3.1, 9.87, 21.94], [1.64, 1.72, 20.18], [4.92, 5.8, 20.71], [1.63, 8.18, 19.98], [4.92, 1.92, 19.99], [1.64, 10.37, 33.25], [4.92, 18.47, 33.24], [1.64, 17.05, 32.26], [4.92, 11.8, 32.26], [0.0, 0.54, 31.0], [3.28, 0.54, 31.0], [1.64, 12.05, 30.3], [4.92, 16.79, 30.3], [1.64, 18.19, 28.81], [4.92, 10.65, 28.81], [1.64, 15.31, 28.78], [4.92, 13.52, 28.77], [1.64, 12.21, 27.4], [4.92, 16.63, 27.41], [6.56, 14.42, 26.55], [3.28, 14.42, 26.55], [1.64, 16.63, 25.7], [4.92, 12.21, 25.7], [1.64, 13.62, 24.34], [4.92, 15.25, 24.33], [1.64, 10.75, 24.19], [4.92, 18.12, 24.26], [1.64, 16.94, 22.58], [4.92, 12.0, 22.49], [6.38, 0.54, 22.01], [3.46, 0.54, 22.01], [1.64, 12.18, 20.77], [4.92, 16.99, 20.64], [1.64, 16.2, 19.3], [4.92, 9.87, 19.64]], "relaxed_positions_A": [[6.56, 2.49, 7.07], [1.64, 4.1, 7.27], [1.64, 1.07, 8.03], [6.56, 5.46, 8.54], [6.56, 3.09, 9.24], [6.56, 0.67, 9.81], [1.64, 5.09, 10.3], [1.64, 1.97, 11.17], [6.56, 3.76, 11.62], [0.0, 0.0, 12.27], [0.0, 2.41, 12.94], [1.64, 4.18, 13.36], [1.64, 1.08, 14.28], [0.01, 5.49, 14.67], [0.01, 3.06, 15.35], [0.01, 0.7, 16.12], [1.64, 5.12, 16.42], [1.64, 2.03, 17.38], [0.01, 3.9, 17.54], [6.48, 18.38, 18.68], [6.56, 8.66, 7.07], [1.64, 10.27, 7.27], [1.64, 7.24, 8.03], [6.56, 11.63, 8.54], [6.56, 9.26, 9.24], [6.56, 6.84, 9.81], [1.64, 11.26, 10.3], [1.64, 8.14, 11.17], [6.56, 9.93, 11.62], [0.0, 6.17, 12.27], [0.0, 8.58, 12.94], [1.64, 10.35, 13.35], [1.64, 7.25, 14.24], [0.01, 11.66, 14.66], [6.56, 9.22, 15.33], [6.55, 6.86, 16.07], [1.64, 11.26, 16.41], [1.64, 8.16, 17.27], [-0.01, 10.02, 17.49], [6.44, 6.03, 18.56], [6.56, 14.82, 7.07], [1.64, 16.44, 7.27], [1.64, 13.41, 8.03], [6.56, 17.8, 8.54], [6.56, 15.43, 9.24], [6.56, 13.01, 9.81], [1.64, 17.43, 10.3], [1.64, 14.31, 11.17], [6.56, 16.1, 11.62], [0.0, 12.34, 12.27], [0.0, 14.75, 12.94], [1.64, 16.52, 13.38], [1.64, 13.43, 14.26], [6.56, 17.83, 14.72], [0.01, 15.38, 15.39], [6.55, 13.0, 16.08], [1.64, 17.46, 16.47], [1.64, 14.22, 17.33], [6.53, 16.13, 17.61], [6.43, 12.05, 18.56], [3.28, 2.49, 7.07], [4.92, 4.1, 7.27], [4.92, 1.07, 8.03], [3.28, 5.46, 8.54], [3.28, 3.09, 9.24], [3.28, 0.67, 9.81], [4.92, 5.09, 10.3], [4.92, 1.97, 11.17], [3.28, 3.76, 11.62], [3.28, 0.0, 12.27], [3.28, 2.41, 12.94], [4.92, 4.17, 13.36], [4.92, 1.08, 14.28], [3.27, 5.49, 14.67], [3.27, 3.06, 15.35], [3.27, 0.7, 16.12], [4.92, 5.1, 16.41], [4.92, 2.0, 17.31], [3.27, 3.9, 17.54], [3.36, 18.38, 18.68], [3.28, 8.66, 7.07], [4.92, 10.27, 7.27], [4.92, 7.24, 8.03], [3.28, 11.63, 8.54], [3.28, 9.26, 9.24], [3.28, 6.84, 9.81], [4.92, 11.26, 10.3], [4.92, 8.14, 11.17], [3.28, 9.93, 11.62], [3.28, 6.17, 12.27], [3.28, 8.58, 12.94], [4.92, 10.34, 13.35], [4.92, 7.25, 14.24], [3.27, 11.66, 14.66], [3.28, 9.22, 15.33], [3.29, 6.86, 16.07], [4.92, 11.27, 16.34], [4.92, 8.14, 17.32], [3.29, 10.02, 17.49], [3.4, 6.03, 18.56], [3.28, 14.82, 7.07], [4.92, 16.44, 7.27], [4.92, 13.41, 8.03], [3.28, 17.8, 8.54], [3.28, 15.43, 9.24], [3.28, 13.01, 9.81], [4.92, 17.43, 10.3], [4.92, 14.31, 11.17], [3.28, 16.1, 11.62], [3.28, 12.34, 12.27], [3.28, 14.75, 12.94], [4.92, 16.51, 13.38], [4.92, 13.43, 14.25], [3.28, 17.83, 14.72], [3.27, 15.38, 15.39], [3.29, 13.0, 16.08], [4.92, 17.44, 16.49], [4.92, 14.25, 17.37], [3.31, 16.13, 17.61], [3.41, 12.05, 18.56], [1.64, 1.09, 33.42], [4.92, 9.2, 33.4], [1.64, 7.78, 32.43], [4.92, 2.53, 32.43], [0.0, 9.77, 31.17], [3.28, 9.77, 31.17], [1.64, 2.78, 30.46], [4.92, 7.51, 30.47], [1.64, 8.92, 28.97], [4.92, 1.37, 28.97], [1.64, 6.04, 28.95], [4.92, 4.25, 28.94], [1.64, 2.93, 27.57], [4.92, 7.36, 27.57], [6.56, 5.15, 26.72], [3.28, 5.15, 26.72], [1.64, 7.36, 25.87], [4.92, 2.93, 25.86], [1.64, 4.25, 24.53], [4.92, 6.06, 24.57], [1.64, 1.35, 24.11], [4.92, 8.98, 23.94], [1.64, 7.48, 22.96], [4.92, 2.92, 22.96], [0.22, 9.8, 22.02], [3.06, 9.8, 22.02], [1.64, 1.67, 20.16], [4.92, 5.64, 20.8], [1.64, 8.02, 20.03], [4.92, 1.97, 20.03], [1.64, 10.35, 33.42], [4.92, 18.45, 33.4], [1.64, 17.03, 32.43], [4.92, 11.78, 32.43], [0.0, 0.52, 31.17], [3.28, 0.52, 31.17], [1.64, 12.03, 30.46], [4.92, 16.77, 30.47], [1.64, 18.17, 28.97], [4.92, 10.63, 28.97], [1.64, 15.29, 28.95], [4.92, 13.5, 28.94], [1.64, 12.19, 27.57], [4.92, 16.61, 27.57], [6.56, 14.4, 26.72], [3.28, 14.4, 26.72], [1.64, 16.61, 25.87], [4.92, 12.19, 25.86], [1.64, 13.61, 24.52], [4.92, 15.24, 24.52], [1.64, 10.72, 24.28], [4.92, 18.15, 24.31], [1.64, 16.98, 22.59], [4.92, 11.89, 22.6], [6.36, 0.58, 22.06], [3.48, 0.58, 22.06], [1.64, 12.1, 20.8], [4.92, 17.02, 20.64], [1.64, 16.21, 19.31], [4.92, 9.8, 19.75]], "largest_force_eV_per_A": 0.013}, "notes_on_the_results": {"warnings": ["The joined cell has rearranged, moving an atom of Te in TaTe₄ by 2.1 Å, and another search could end elsewhere.", "The crystals have begun to react or mix, and the values include that. These atoms have lost at least half of their shortest bonds to their own crystal, and are bonded to the other: 1 Te of TaTe₄ (from Ta to Ta) and 1 Te of TaTe₄ (from Ta to B)."]}, "run_times": ["structure search with the learned potential PET-MAD and D3 (180 atoms): 506 s on 16 vCPUs (AMD EPYC).", "r²SCAN+rVV10 relaxation of a slab in our DFT code, 7 runs (60 to 180 atoms): 125 to 1,675 s each on 16 vCPUs (AMD EPYC).", "r²SCAN+rVV10 single point of a slab in our DFT code, 3 runs (180 atoms): 187 to 204 s each on 60 vCPUs (AMD EPYC, Intel Xeon).", "r²SCAN+rVV10 single point of a slab in our DFT code, 4 runs (60 to 120 atoms): 43 to 115 s each on 16 vCPUs (AMD EPYC)."]}